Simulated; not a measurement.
{"formula": "BaSbO2Cl", "space_group": "Cmcm", "property": "point defect", "of": {"defect": "N on O's site"}, "method": {"name": "HSE06 supercell at one k-point, with the atoms held where r²SCAN left them after a search in PBEsol, and corrected for its size", "program": "VASP 6.6.1, with our DFT code for the band gap and the permittivities, and pydefect 0.10.1 for the correction", "known_error": "Only two deep acceptors' levels were checked, which were 0.06 and 0.13 eV deeper than measured; it binds localised holes less deeply than our study in r²SCAN, by up to 2 eV in the widest gaps."}, "notes": ["Charges from +1 to −1 were calculated, in a supercell of 60 atoms whose images lie 11.1 Å apart. There, at one mean-value k-point, away from Γ, VASP relaxed nine defect structures with PBEsol, and then, with r²SCAN, the best at each charge that the defect held. A relaxation stops, often at its first step in the second functional, once it is predicted to gain under 4 meV more in the first or 8 meV in the second, and that gain is counted. One that runs out of steps may have up to 50 meV left. The size correction (after Kumagai and Oba) uses a static permittivity of 9.1 to 12.3 by axis.", "Only the nearest neighbours are listed, so longer bonds may be left out.", "The remaining notes are on the crystal's structure and ground state.", "The gap in r²SCAN is typically 20 to 30% too narrow, by our tests."], "caution": "Some of these results are doubtful; see the notes after them.", "structure": {"cell": {"a": 5.88, "b": 12.924, "c": 5.544}, "sites": [["Ba", "4c", 0, 0.1278, 0.25], ["Sb", "4c", 0, 0.4311, 0.25], ["O", "8e", 0.2837, 0, 0], ["Cl", "4c", 0, 0.7518, 0.25]], "relaxed_in": "r²SCAN", "starting_structure": "a measured one from the Crystallography Open Database"}, "values": {"host_band_gap_eV": 3.98, "stable_charges": [0, -1], "further_charges_may_be_stable": true, "transition_levels": [{"charges": "0/-1", "above_valence_band_eV": 1.23, "below_conduction_band_eV": 2.75}]}, "ground_state": {"method": "r²SCAN", "program": "our DFT code", "energy_above_hull_meV_per_atom": 0, "magnetic_order": "none"}, "notes_on_the_results": {"notes": ["VASP then ran HSE06 on three of the defect's structures and on the perfect cell, with the atoms held. Those are the states that were stable in r²SCAN or might become so, and the hybrid hasn't tested any other charge. The valence-band top is the perfect cell's highest level, moved by r²SCAN's step from its k-point to the true top, and the gap of 4.0 eV is HSE06's by our DFT code. These values leave out spin–orbit coupling, which narrows the ground state's gap by 0.02 eV.", "As the Fermi level rises through the gap, the defect's charge goes from 0 to −1. (0/−1) lies 1.23 eV above the valence-band top and 2.75 eV below the conduction-band bottom. No positive state was found to be stable in the gap (but no starting structure put a second hole into the first one's distortion).", "Counting from the valence-band top, the study from r²SCAN's energies, in the same gap, has (0/−1) at 1.57 eV. That study's energy at a charge of 0 isn't plain r²SCAN's, whose self-interaction tends to spread a carrier. The trapped hole's energy is taken from its orbital, as calculated in the same structure without that carrier.", "At a charge of −1, it has 2 Sb at 2.03 Å and 2 Ba at 2.69 Å, where O had 2 Sb at 2.08 Å and 2 Ba at 2.73 Å. At a charge of 0, with one unpaired electron and 42% of the atoms' spin on one N, it has 2 Sb at 2.03 Å and 2 Ba at 2.75 Å, where O had 2 Sb at 2.08 Å and 2 Ba at 2.73 Å.", "With self-interaction taken out, the study in r²SCAN traps a hole 1.57 eV from the valence-band top, at a charge of 0. Methods can differ by half an eV or more on such a carrier, even on one structure.", "HSE06 often makes so wide a gap too narrow, by a few tenths of an eV or, in the widest, by over 2 eV, so levels may lie further from one edge or both than is given, and one just inside the true gap may be missed."]}, "run_times": {"this_property": ["Our DFT code, r²SCAN single point (10 atoms, 48 k-points): 7 s on 4 vCPUs (AMD EPYC).", "Our DFT code, HSE06 single point with band energies (10 atoms, 36 k-points, bands at 3 k-points): 43 s on 16 vCPUs (AMD EPYC).", "Our DFT code, r²SCAN single point with band energies (10 atoms, 90 k-points, bands at 4 k-points): 10 s on 4 vCPUs (AMD EPYC).", "Our DFT code, r²SCAN DFPT Γ-point phonons, permittivity and Born charges with their ground state (10 atoms, 48 k-points, further k-points of its own for the field's response): 26 s on 16 vCPUs (AMD EPYC).", "pydefect, finite-size charge corrections, 14 runs: 2 to 3 s each on 4 vCPUs, summing to 33 s.", "Its runs, timed or not, include those on the perfect crystal, and the semilocal search for the defect's structures."]}}